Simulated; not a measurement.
{"formula": "Pd3Cu2Au7", "space_group": "Fmmm", "property": "Mössbauer parameters", "of": {"nucleus": "197Au"}, "method": {"name": "r²SCAN", "program": "dft", "known_error": "Those of linear gold(I) were 11 to 38% too small, and those of square-planar gold(III) up to 1.9 mm/s off, most of all where the measured one is near zero."}, "notes": ["Spin–orbit coupling is left out, which can move the gradients at and beside Au. In our tests it moved some heavy elements' by next to nothing, and Bi's in Bi₂Se₃ by over half.", "Where the asymmetry is near 1, the signs and Vzz's axis say little."], "caution": "Some of these results are doubtful; see the notes after them.", "structure": {"cell": {"a": 5.716, "b": 7.701, "c": 17.366}, "sites": [["Pd", "4a", 0, 0, 0], ["Pd", "8i", 0, 0, 0.3303], ["Cu", "8i", 0, 0, 0.1679], ["Au", "4b", 0, 0, 0.5], ["Au", "8f", 0.25, 0.25, 0.25], ["Au", "16j", 0.25, 0.25, 0.0871]], "relaxed_in": "r²SCAN", "starting_structure": "a calculated one from the Alexandria database"}, "values": {"sites": {"Au1": {"isomer_shift_mm_per_s": null, "quadrupole_splitting_mm_per_s": 0.33, "Vzz_1e21_V_per_m2": 3.05, "asymmetry": 0.34, "Vzz_axis": "along b"}, "Au2": {"isomer_shift_mm_per_s": null, "quadrupole_splitting_mm_per_s": 0.24, "Vzz_1e21_V_per_m2": 2.07, "asymmetry": 0.81, "Vzz_axis": "along b"}, "Au3": {"isomer_shift_mm_per_s": null, "quadrupole_splitting_mm_per_s": -0.35, "Vzz_1e21_V_per_m2": -3.0, "asymmetry": 0.84, "Vzz_axis": "at 90° to its shortest bond (to Cu)"}}}, "ground_state": {"method": "r²SCAN", "program": "dft", "energy_above_hull_meV_per_atom": 19, "magnetic_order": "none"}, "notes_on_the_results": {"notes": ["The parameters are for atoms at rest. Velocities are for the γ ray of 77.3 keV. The splitting has the sign of eQVzz, for the ground level's tabulated quadrupole moment Q of +547 mb (Stone, IAEA, INDC(NDS)-0833, 2021). A site's number counts its element's sites in the structure's order.", "At Au1 the isomer shift comes out as −0.26 mm/s.", "At Au1, a coarser mesh of k-points changes the quadrupole splitting by 0.03 mm/s.", "At Au2 the isomer shift comes out as +0.78 mm/s.", "At Au2, a coarser mesh of k-points changes the quadrupole splitting by 0.01 mm/s.", "At Au3 the isomer shift comes out as +0.35 mm/s.", "By Löwdin's projections in the DFT code, Au1's d orbitals hold 9.75 electrons, and dxy + dx²−y² − (dxz + dyz)/2 − dz² is +0.01, with z along the axis of Vzz; Au2's d orbitals hold 9.75 electrons, and dxy + dx²−y² − (dxz + dyz)/2 − dz² is −0.01, with z along the axis of Vzz; Au3's d orbitals hold 9.75 electrons, and dxy + dx²−y² − (dxz + dyz)/2 − dz² is +0.01, with z along the axis of Vzz. These counts move charge from anions to cations, so they compare only between sites with like neighbours, and to about 0.03 electron. A positive imbalance makes Vzz more positive, but uneven p orbitals, which aren't counted, often outweigh it.", "The isomer shift is against a source in Pt, from the density at the nucleus by a straight line that is fitted to the measured shifts of 12 sites. It misses those by nearly a fifth of their range, so the shift isn't given as a value.", "The remaining notes are on the crystal's structure and ground state.", "The crystal's relaxation began in space group C2/m with 12 atoms in the primitive cell, and ended within 0.03 Å of the higher symmetry of space group Fmmm."]}, "run_times": {"this_property": ["r²SCAN single point with electric field gradients (12 atoms, 1,183 k-points): 2.1 min on 16 vCPUs (Intel Xeon).", "r²SCAN single point with electric field gradients on a coarser k-mesh as a check (12 atoms, 576 k-points): 2.1 min on 4 vCPUs (Intel Xeon).", "r²SCAN single point (12 atoms, 576 k-points): 32 s on 16 vCPUs (AMD EPYC).", "Together these used 51 vCPU-minutes."]}}